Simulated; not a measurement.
{"formula": "Pd2Bi", "space_group": "I4/mmm", "property": "relaxed structure and formation energy", "method": {"name": "r²SCAN", "program": "dft", "known_error": "On compounds other than oxides and halides in our tests, it missed measured formation enthalpies by 0.06 eV per atom and volumes by 1.6% on average. Its competing phases and elements may have used any of our builds. Put on one zero, their energies agreed within 0.13 meV per atom in nine of ten, but about one magnetic run in fifty ended in another state."}, "notes": ["A learned potential took the relaxation's first steps, and DFT finished it. No distortion of lower symmetry was looked for, except any that an order of spins or orbitals brings, so the crystal may be unstable against one.", "The values with spin–orbit coupling rest on a further run, with no atom moved. All the others leave it out. In our tests on four compounds of Pb, formation energies lay 0.12 eV per atom below measured enthalpies on average without the coupling, and 0.03 below with it.", "The hull is built from a list of measured and predicted phases of these elements, in the same method. Most of those were relaxed by a learned potential and then loosely by DFT, which in a few left the potential's cell as it was.", "In our tests the cohesive energies of 22 transition metals missed by 0.4 eV per atom on average, and a compound carries its elements' errors in proportion.", "Without spin–orbit coupling, which lowers free atoms of Tl, Pb, Bi and Po, the cohesive energy is too high.", "The states at the Fermi level are averaged over about 0.1 eV.", "The formation energy is relative to fcc Pd (ferromagnetic in r²SCAN, unlike the real metal; the moments lower that metal by about 10 meV per Pd atom) and rhombohedral Bi."], "values": {"formation_energy_eV_per_atom": -0.234, "energy_above_hull_meV_per_atom": 31, "cohesive_energy_eV_per_atom": 3.73, "band_gap_eV": 0.0, "states_at_fermi_level_per_eV_per_atom": 0.39, "unenhanced_sommerfeld_coefficient_mJ_per_K2_per_mol_of_atoms": 0.91, "density_g_per_cm3": 12.56, "volume_Å3_per_atom": 18.59, "magnetic_order": "none", "formation_energy_with_spin_orbit_eV_per_atom": -0.17, "band_gap_with_spin_orbit_eV": 0.0, "states_at_fermi_level_with_spin_orbit_per_eV_per_atom": 0.42, "dimensions_of_bonding": 3, "is_polar": false, "nearest_neighbours_Å": {"Pd–Bi": 2.82}, "neighbours": {"Pd": "5 Bi (1 at 2.82 and 4 at 2.94 Å) and 5 Pd at 2.90 Å", "Bi": "10 Pd (2 at 2.82 and 8 at 2.94 Å)"}, "shortest_distances_of_other_pairs_Å": {"Bi–Bi": 3.61}, "lowest_mixture_of_other_formulas": [{"formula": "Pd5Bi2", "space_group": "C2/m", "share_of_atoms": 0.778, "formation_energy_eV_per_atom": -0.256, "structure_is_from": "the Materials Project"}, {"formula": "PdBi", "space_group": "P6_3/mmc", "share_of_atoms": 0.222, "formation_energy_eV_per_atom": -0.298, "structure_is_from": "the Materials Project"}], "energy_above_that_mixture_meV_per_atom": 31}, "measured": ["Measured on BiPd2 (phase not stated): band gap 0 eV (a metal, no gap).", "Measured on BiPd2 (B8_1, P63/mmc): band gap 0 eV (a metal, no gap)."], "structure": {"cell": {"a": 3.615, "c": 8.535}, "sites": [["Pd", "4e", 0, 0, 0.33], ["Bi", "2a", 0, 0, 0]], "relaxed_in": "r²SCAN", "before_relaxation": {"source": "a calculated one from the Alexandria database", "space_group": "I4/mmm", "cell": {"a": 3.622, "c": 8.736}, "sites": [["Pd", "4e", 0, 0, 0.3306], ["Bi", "2a", 0, 0, 0]]}}, "notes_on_the_results": {"notes": ["Only estimates put some other structures of this formula higher, so one may still be lower. They rest partly on a stored DFT result in the DFT code's r²SCAN+rVV10, shifted by a fit to the scale of the DFT code's r²SCAN, and partly on a structure that a learned potential relaxed, and DFT didn't. The nearest are in space groups Cmc2_1 and P-62m, and are estimated to lie about 15 and 40 meV per atom higher.", "The relaxed crystal is itself among the listed phases, one from Alexandria.", "No lower state came from starting with parallel spins."]}, "run_times": {"relaxation_and_ground_state": ["The learned potential PET-MAD, first guess at the structure, which DFT may not use (3 atoms): 11 s on 4 vCPUs (AMD EPYC).", "r²SCAN single point, 4 runs (3 atoms): from 4 s (576 k-points, light settings) to 7 s (576 k-points, spin-polarised, light settings) on 4 vCPUs (Intel Xeon), summing to 23 s.", "r²SCAN relaxation, 2 runs (3 atoms): 5 s (600 k-points, 5 steps) and 22 s (3,888 k-points, 6 steps) on 4 vCPUs (Intel Xeon).", "r²SCAN single point with band energies (3 atoms, 864 k-points, bands at 336 k-points): 10 s on 4 vCPUs (Intel Xeon 6975P-C).", "r²SCAN single point with density of states (3 atoms, 3,087 k-points): 11 s on 4 vCPUs (Intel Xeon 6975P-C).", "r²SCAN+SOC single point with density of states (3 atoms, 3,087 k-points): 3 s on one H100 GPU.", "Together these used 5.5 vCPU-minutes and 3 s of an H100."]}}